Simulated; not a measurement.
{"formula": "YScSe3", "space_group": "C2/m", "property": "Bader charges", "method": {"name": "r²SCAN+rVV10, with Bader's analysis of the density", "program": "our DFT code", "known_error": "In our tests on over 100 crystals, our DFT code's and VASP's mean charges of an element differed by 0.01 e in the median, and by about 0.3 e at most, in perchlorates, where our DFT code's match a calculation with all the electrons."}, "notes": ["A Bader charge is not an oxidation state: in a salt it's usually smaller, and in an alloy it also counts how the atoms share the space.", "Our own script averages the atoms' charges, and gives any maximum of the density on a bond between two like atoms of a non-metal or metalloid to those atoms."], "caution": "The crystal's structure or ground state is in some doubt; see the notes after the results.", "structure": {"cell": {"a": 6.822, "b": 12.063, "c": 6.68, "beta": 109.79}, "sites": [["Y", "4g", 0, 0.3318, 0], ["Sc", "2a", 0, 0, 0], ["Sc", "2d", 0, 0.5, 0.5], ["Se", "4i", 0.25, 0, 0.743], ["Se", "8j", 0.244, 0.156, 0.2535]], "relaxed_in": "r²SCAN+rVV10", "starting_structure": "a calculated one from the Alexandria database"}, "values": {"mean_charges_e": {"Y": 1.94, "Sc": 1.81, "Se": -1.25}, "mean_basin_volumes_Å3": {"Y": 14.8, "Sc": 10.9, "Se": 34.5}}, "ground_state": {"method": "r²SCAN+rVV10", "program": "our DFT code", "energy_above_hull_meV_per_atom": 25, "magnetic_order": "none"}, "notes_on_the_results": {"notes": ["The remaining notes are on the crystal's structure and ground state.", "At its size, the gap in r²SCAN+rVV10 is typically 20 to 40% too narrow, by our tests, and can be under half the real one."]}, "run_times": {"this_property": ["Our DFT code, r²SCAN+rVV10 single point with Bader charges (10 atoms, 180 k-points): 16 s on 16 vCPUs (AMD EPYC)."]}}